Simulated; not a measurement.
{"formula": "YPS", "space_group": "Pnma", "property": "point defect", "of": {"defect": "O on S's site", "site": ["S", "4c", 0.0089, 0.25, 0.3162]}, "method": {"name": "r²SCAN supercell at one k-point, searched from several starting structures in PBEsol, corrected for its size, and set against HSE06's band edges", "program": "VASP 6.6.1, with our DFT code for the band edges and the permittivity, and pydefect 0.10.1 for the correction"}, "notes": ["An electron that might trap itself beside it wasn't sought. Only the nearest neighbours are listed, so longer bonds may be left out."], "caution": "Some of these results are doubtful; see the notes after them.", "values": {"stable_charges": null, "transition_levels": null, "formation_energy_with_fermi_level_at_valence_band_top_eV": null, "formation_energy_with_fermi_level_in_mid_gap_eV": null}, "structure": {"cell": {"a": 5.378, "b": 5.335, "c": 16.744}, "sites": [["Y", "4c", 0.0124, 0.25, 0.147], ["Y", "4c", 0.4855, 0.25, 0.8619], ["P", "8d", 0.2043, 0.5386, 0.9972], ["S", "4c", 0.0089, 0.25, 0.3162], ["S", "4c", 0.4867, 0.25, 0.6888]], "relaxed_in": "r²SCAN", "starting_structure": "a calculated one from the Materials Project"}, "ground_state": {"method": "r²SCAN", "program": "our DFT code", "energy_above_hull_meV_per_atom": 0, "magnetic_order": "none"}, "notes_on_the_results": {"notes": ["Charges from +2 to −2 were calculated, in a supercell of 96 atoms whose images lie 10.8 Å apart. There, at one mean-value k-point, away from Γ, VASP relaxed 21 defect structures with PBEsol, and then, with r²SCAN, the best at each charge that the defect held. A relaxation stops, often at its first step in the second functional, once it is predicted to gain under 4 meV more in the first or 8 meV in the second, and that gain is counted. One that runs out of steps may have up to 50 meV left. The size correction (after Kumagai and Oba) uses a static permittivity of 15.5 to 19.5 by axis, from our DFT code's perturbation theory with r²SCAN. That functional gives this crystal a direct gap of only 0.55 eV, so the permittivity is a rough one, from a coarse k-mesh that avoids the points of high symmetry. Of two sites it is on the one that is lowest at a charge of 0, by 0.06 eV in PBEsol. Its other charges were started only there, and on another site its levels may differ.", "The band edges are HSE06's, by our DFT code, 0.9 eV apart. Aligned by the mean electrostatic potential, HSE06's valence-band top lies 0.25 eV below r²SCAN's, and its conduction-band bottom 0.13 eV above r²SCAN's, whose gap is 0.52 eV with the supercell's settings. Unless it is said below, a deep level stays put while those edges move, so its depth changes by that edge's shift.", "The defect's levels aren't settled, since the search for a trapped hole found only one that has at most a quarter of its orbital on any one atom, and whose depth this method can't give.", "What follows is what came out all the same, and none of it is settled. The states that are counted give no level in the gap.", "At a charge of 0, it has 3 Y at 2.31 to 2.34 Å, where S had 5 Y at 2.74 to 2.83 Å (of which 2 Y are now 3.09 to 3.15 Å away), and lies 0.4 Å off the site.", "Formation energy, not settled: 1.49 eV with the Fermi level in mid-gap (1.49 eV at the valence-band top and 1.49 eV at the conduction-band bottom), under the conditions of growth that favour the defect most, with chemical potentials, counted from the elements at 0 K, of −4.26 eV for O and −1.67 eV for S, in equilibrium with solid YP₅ from the Materials Project, solid YP from the Materials Project and solid Y₂O₂S from the Materials Project.", "These further numbers aren't settled. At a charge of +1 the search for a trapped hole found one that is bound by 0.19 eV, but only 12% of it lies on its leading atom. The distortion that traps the hole costs 0.23 eV, so that its light would peak at 0.48 eV.", "The remaining notes are on the crystal's structure and ground state.", "At its size, the gap in r²SCAN is typically 20 to 40% too narrow, by our tests, and can be under half the real one."], "on_the_method": {"known_error": "This sort of defect wasn't checked systematically, but donors' levels deeper than 0.1 eV were 0.4 eV from measured ones on average, and anion vacancies' 0.6 eV; formation energies were 0.5 eV off for Schottky and Frenkel pairs, nearly all in halides, and a like calculation of neutral oxygen vacancies was 0.8 eV off."}}, "run_times": {"this_property": ["Our DFT code, r²SCAN single point (24 atoms, 18 k-points): 8 s on 4 vCPUs (AMD EPYC 9R45).", "Our DFT code, HSE06 single point with band energies (24 atoms, 36 k-points, bands at 3 k-points): 4.9 min on 32 vCPUs (Intel Xeon).", "Our DFT code, r²SCAN single point with band energies (24 atoms, 36 k-points, bands at 4 k-points): 21 s on 4 vCPUs (Intel Xeon).", "Our DFT code, r²SCAN DFPT permittivity and Born charges with their ground state (24 atoms, 18 k-points): 3.3 min on 16 vCPUs (Intel Xeon).", "Our DFT code, r²SCAN DFPT Γ-point phonons with their ground state (24 atoms, 18 k-points): 28 min on 16 vCPUs (Intel Xeon).", "pydefect, finite-size charge corrections, 55 runs: 2 to 10 s each on 4 vCPUs (AMD EPYC), summing to 3.5 min.", "Its runs, timed or not, include those on the perfect crystal, and any on an element, but not those behind its hull of competing phases."]}}